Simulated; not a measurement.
{"formula": "ErOsB2", "space_group": "Pnma", "property": "optical response and colour of a metal", "method": {"name": "r²SCAN", "program": "our DFT code", "known_error": "In our tests on 21 metals, its reflectance near 633 nm missed the measured one by 4 percentage points in the median, but by 19 to 28 in copper, TiN and AuAl₂, and in an earlier test by 38 in VN."}, "notes": ["The spectrum is that of independent particles, without local fields or spin–orbit coupling. The free electrons' damping isn't calculated, but taken as 0.1 eV. The transitions between bands are smeared by 0.1 eV, and their lifetimes, which would smooth peaks and dips, are left out.", "A reflectance is a flat surface's at normal incidence, and the colour is that of its mirror reflection in daylight. They and ε are means over polarisations. The film is free-standing and has that mean ε, and the sunlight is AM1.5G. The sphere is far smaller than the wavelength, and a value for a range is a mean over photon energy.", "The 4f electrons of Er are held in the core, so every transition from or to them is missing.", "The lowest plasmon is taken as the first energy at which ε₁ rises through zero with an ε₂ under 2, or under 5 if that zero is sharp. The strongest peak of energy loss can lie far higher. Over 8 eV ε₁ often grazes zero, so the plasmon can be many eV wide, and another zero could have counted. Its energy hasn't been tested against measurement.", "The remaining notes are on the crystal's structure and ground state.", "Er is calculated as trivalent, with its 4f electrons held in the core, so their moment and levels are left out. Its PAW file is pslibrary's, regenerated with an added f projector that was set by agreement with VASP.", "The ground state's values with spin–orbit coupling are our DFT code's without it, plus the changes that VASP finds in r²SCAN, since our DFT code can't add it with our PAW files that hold 4f electrons in the core."], "structure": {"cell": {"a": 5.833, "b": 5.271, "c": 6.33}, "sites": [["Er", "4c", 0.0094, 0.25, 0.1658], ["Os", "4c", 0.1771, 0.25, 0.6807], ["B", "8d", 0.1386, 0.5819, 0.4611]], "relaxed_in": "r²SCAN", "starting_structure": "a calculated one from the Materials Project"}, "values": {"unscreened_plasma_energy_of_free_electrons_eV": 2.0, "least_unscreened_plasma_energy_over_polarisations_eV": 1.78, "polarisation_of_plasmon_and_onset": "along a", "lowest_plasmon_eV": 20.95, "interband_onset_eV": null, "reflectance_percent": {"450 nm": 46, "550 nm": 47, "633 nm": 49, "650 nm": 49}, "permittivity_at_633_nm": {"ε1": 9.2, "ε2": 20}, "interband_ε2": {"0.5 eV": 58, "0.75 eV": 27, "1 eV": 17, "1.25 eV": 15, "1.5 eV": 21, "2 eV": 20, "3 eV": 13, "5 eV": 9.8}, "colour_CIELAB": {"L*": 74, "a*": 0, "b*": 2, "C*": 2}, "sunlight_absorbed_by_an_opaque_piece_percent": 52, "daylight_through_a_10_nm_film_percent": 24, "width_of_hyperbolic_range_eV": 0.0, "absorption_of_a_small_sphere_in_water_um2_per_um3": {"400 to 700 nm": 12, "700 to 1350 nm": 4.6}, "mean_interband_ε2_from_800_to_2500_nm": 24}, "ground_state": {"method": "r²SCAN", "program": "our DFT code", "energy_above_hull_meV_per_atom": 0, "magnetic_order_without_4f_moments": "none"}, "notes_on_the_results": {"notes": ["The free electrons' plasma energy is 2.00 eV (2.2 along a, 2.0 along b and 1.8 along c). The plasmon is given for light polarised along a, where the crystal conducts best. That polarisation's ε₁ first rises through zero at 0.33 eV, but with an ε₂ of 49 that is too damped to count as a plasmon. The lowest zero that is sharp, or has little loss, is the plasmon at 20.95 eV.", "Up to 8 eV, the mean ε₂ of the transitions between bands has a local peak of 21 at 1.6 eV. For light polarised along a, the ε₂ of the transitions between bands is already over 1 at 0.3 eV, the lowest energy that is looked at, so no onset is given. A clear window, in which it stays under 1 just above the plasmon, is looked for only where the plasmon lies under 5 eV.", "At 633 nm, depending on the polarisation, it reflects 49% along a, 52% along b and 46% along c, a contrast of 7 points by the unrounded values.", "The absorption of a small sphere of it in water has no strong, clear peak between 0.5 and 5 eV, but rises to 40 μm² per μm³ by 5 eV. The sphere's plasmon needs ε₁ near −3.5 and a small ε₂.", "From 5.77 eV to 7.14 eV, ε₁ is negative for one polarisation and positive for another, and that is the widest of several such stretches. But to count as hyperbolic it has to be larger in size than ε₂ in both, and no such range is 0.05 eV wide. Within that stretch it comes nearest at 6.68 eV, where ε is −1.0 + 7.9i along a, 2.2 + 8.6i along b and 1.1 + 8.6i along c."]}, "run_times": {"this_property": ["Our DFT code, r²SCAN single point with independent-particle optics (16 atoms, 300 k-points, 103 empty bands): 38 min on 4 vCPUs (AMD EPYC)."]}}